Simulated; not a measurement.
{"formula": "Sr2RhPt3Sn4", "space_group": "P-4m2", "property": "orbital make-up of the electronic states", "method": {"name": "r²SCAN, with Löwdin's projections of the states", "program": "our DFT code", "known_error": "In our tests on 61 crystals, our DFT code and VASP agreed within 0.05 eV on a centre and 1 point on a share nine times in ten, but another choice of orbitals often changes a share by 10 to 60% of itself, and typically moves a centre by 0.1 eV, or by 0.3 for an early metal's d and 0.7 for a metal's p."}, "notes": ["Our DFT code projects the states on free atoms' orbitals, made orthogonal by Löwdin's method, and our own script averages over energy, so counts and shares are approximate.", "A shell's centre is the mean energy of the middle 80% of its filled states, over all its element's atoms, and its marks are the means around their 10% and 90% points. Its count includes its share of the bonds, so a formally empty shell has one too.", "Energies are from the Fermi level, and states are counted down to −12 eV, or −17 for Sn 5s and Sn 5p. A shell may have gaps between its marks, so its centre is a mean and needn't be a level. Weight in a distant band can pull a mark far out, and the centre too.", "Densities of states are of both spins, and are converged to about 5%, except beside narrow peaks and in dips. Those at the Fermi level are averaged over about 0.1 eV, so beside a steep edge they take in its tail.", "The rest of the states lies in shells that aren't named, such as most elements' outer s, or in no orbital, as between the atoms. Most metals' empty p shells aren't projected on, so their neighbours' counts and shares take in part of that weight.", "The empty d shell of Sr is projected on for the shares, and not for the counts.", "The d shell of Sr is wide enough to take in part of the neighbours' states, so its weight at the Fermi level can be too high.", "These states are calculated without spin–orbit coupling, which would split Pt 5d and Sn 5p."], "structure": {"cell": {"a": 4.578, "c": 10.895}, "sites": [["Sr", "2g", 0, 0.5, 0.2458], ["Rh", "1a", 0, 0, 0], ["Pt", "1b", 0.5, 0.5, 0], ["Pt", "2g", 0, 0.5, 0.6316], ["Sn", "1c", 0.5, 0.5, 0.5], ["Sn", "1d", 0, 0, 0.5], ["Sn", "2g", 0, 0.5, 0.8758]], "relaxed_in": "r²SCAN", "starting_structure": "a calculated one from the Alexandria database"}, "values": {"filled_shells": {"Rh 4d": {"electrons_per_atom": 8.6, "centre_eV": -2.23, "lower_mark_eV": -3.9, "upper_mark_eV": -1.0}, "Pt 5d": {"electrons_per_atom": 9.1, "centre_eV": -3.53, "lower_mark_eV": -4.9, "upper_mark_eV": -2.0}, "Sn 5s": {"electrons_per_atom": 1.5, "centre_eV": -7.8, "lower_mark_eV": -9.8, "upper_mark_eV": -2.3}, "Sn 5p": {"electrons_per_atom": 2.9, "centre_eV": -3.28, "lower_mark_eV": -6.1, "upper_mark_eV": -0.5}}, "states_at_the_fermi_level_per_eV_per_atom": 0.55, "mean_states_per_eV_per_atom_in_ranges_from_the_fermi_level": {"−1.5 to 0 eV": 0.49, "−0.3 to 0 eV": 0.56, "0 to 0.3 eV": 0.47, "0 to 1.5 eV": 0.42}, "shares_at_the_fermi_level_percent": {"Sn 5p": 33, "Rh 4d": 21, "Pt 5d": 18, "Sr 4d": 16, "Sn 5s": 3, "the rest": 9}, "states_at_the_fermi_level_per_eV_per_atom_of_its_element": {"Sr 4d": 0.43, "Rh 4d": 1.16, "Pt 5d": 0.33, "Sn 5s": 0.04, "Sn 5p": 0.46}}, "ground_state": {"method": "r²SCAN", "program": "our DFT code", "energy_above_hull_meV_per_atom": 14, "magnetic_order": "none"}, "notes_on_the_results": {"notes": ["Within 1.5 eV of the Fermi level the density of states, per eV and atom and averaged over about 0.1 eV, is highest (0.60) at −0.10 eV. Within 1.5 eV of the Fermi level it is lowest (0.30) at the upper end of that range."]}, "run_times": {"this_property": ["Our DFT code, r²SCAN single point with density of states, 2 runs (10 atoms, 256 k-points, 1,176-point k-mesh for the density of states): 32 to 41 s each on 16 vCPUs (AMD EPYC).", "Of these, the runs added for the analysis of the shells (methods run: r²SCAN) used 11 vCPU-minutes.", "Of these, the runs added for the analysis of the Fermi level (methods run: r²SCAN) used 8.5 vCPU-minutes.", "A calculation may also rest on runs that weren't added for it."]}}